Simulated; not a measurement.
{"fragment": "Al", "formula": "Al", "face": "Co(0001)", "about": "Part of a network of reactions for the thermal atomic layer deposition of Co on itself. The slab was cut from the crystal at rev-vdW-DF2's lattice (a = 2.478, c = 4.003 Å), and is 6.0 Å thick, with its lowest 50% of atoms held. It's a magnet in rev-vdW-DF2, with up to 1.7 μB on an atom, and the learned potentials that proposed its structures take no spin. In rev-vdW-DF2's tests of this slab with Cl, CO and an adatom, a finer k-mesh than the energies' moved an energy of adsorption by up to 0.02 eV (1.2%), a wider cell (where the site was the same) by 0.01 eV (0.7%), and more held layers by 0.02 eV (0.9%), where the percentages are of those energies' mean size. r²SCAN+rVV10 makes the clean slab a stronger magnet than rev-vdW-DF2 does (1.80 μB an atom against 1.67), and can stand apart on it: counted from CH₄ and H₂, it puts a C atom 0.67 eV higher, against at most 0.13 on the pure metals without spin.", "method": "Plane-wave PAW DFT. rev-vdW-DF2 made the structures and vibrations, from starts that learned potentials proposed, and r²SCAN+rVV10, optB88-vdW and RPBE are single points on those structures. optB88-vdW is close kin to rev-vdW-DF2, so their agreement shows little, and RPBE has no dispersion, so it binds large fragments too weakly. A star marks what is adsorbed. Each fragment is alone in its cell on a clean face, where a film that grows is crowded and rough. Energies are electronic, with no zero-point energy unless they say so. The slab is Co64, with its lowest 32 atoms held, in a cell of 0.85 nm² by 20 Å, with a dipole correction. Its k-mesh is 2×2 shifted for structures and 3×3 shifted for energies, which are extrapolated from a Gaussian smearing of 0.2 eV. Each energy had a search for lower electronic states. rev-vdW-DF2's also tested for a magnet, and the other methods have spin only where it found one. Free molecules and solids were relaxed in rev-vdW-DF2 too, in cells and meshes of their own, and each method has one cutoff for them and the slab. Atoms count as bonded within 1.22 times the sum of their covalent radii plus 0.1 Å, and hollows of different stacking aren't told apart. Wavenumbers are with the slab held still, so by the reduced mass the stretch of a bond to one of its atoms is too low, by up to about half where that atom is much the lighter.", "search": "The learned potential PET-MAD relaxed 32 starts, which were made by docking it at random sites. Another learned potential relaxed 48 more starts. DFT relaxed 3 of the proposed structures.", "known_errors": ["Against 9 binding energies of H, O and small molecules on Ru, Rh and Ir, derived from measurements, the mean absolute error was 0.33 eV (29% of the mean size) in rev-vdW-DF2, 0.49 (43%) in r²SCAN+rVV10, 0.33 (29%) in optB88-vdW and 0.29 (25%) in RPBE. In rev-vdW-DF2, all of them were too strong. RPBE's error is mostly that of NH₃ and two alkanes, which it binds too weakly or not at all. In rev-vdW-DF2, 7 differences between them of over 0.2 eV (0.61 on average) were 25% off, and 100% had the right sign. So rev-vdW-DF2 missed our pass mark (0.2 eV and 25%, with differences under 50% off and 85% right in sign). Trends between faces are barely tested. No measured case had a halogen, a precursor or a large ligand, or was on Mo or a compound.", "A random 75 early fragments were searched again, about three times as hard and from another seed. In rev-vdW-DF2 that found a state over 0.1 eV lower (3% of a mean formation energy) in 6 of them, by at most 0.8 eV. The larger ones among them had had about 50 to 65 starts on PET-MAD, where later ones have 112."], "formation_energy_eV": {"reaction": "Al(solid) → Al*", "rev-vdW-DF2": -0.34, "r²SCAN+rVV10": 0.01, "optB88-vdW": -0.41, "RPBE": 0.01, "range": "0.42 eV, 218% of their mean size (0.42 eV without RPBE)", "signs": "too near zero to tell"}, "in_rev-vdW-DF2": {"bonded": "Al to 3 Co", "bonds_to_the_slab_Å": {"Al1–Co(s)": [2.38, 2.38, 2.38]}, "bader_charge_e": 0.88, "work_function_eV": {"clean": 5.21, "with_it": 4.75}, "d_band_centre_of_the_bonded_atoms_when_clean_eV": -1.39, "moment_of_the_cell_μB": {"clean": 106.89, "with_it": 105.93}, "largest_move_of_a_slab_atom_Å": 0.05, "wavenumbers_cm-1": "113 113 271", "structure_Å": "Al1 0.00 0.00 1.86; Co(s) -1.28 -0.74 -0.01; Co(s) 1.28 -0.74 -0.01; Co(s) 0.00 1.48 -0.01"}, "run_times": ["a search for a fragment's poses with the learned potential PET-MAD (65 atoms): 37 s on 16 vCPUs (AMD EPYC).", "relaxations with a learned potential, and not DFT (65 atoms): 4 s on one shared H100.", "rev-vdW-DF2 relaxation of a slab, 4 runs (64 to 65 atoms): 71 to 339 s each on 16 vCPUs (AMD EPYC, Intel Xeon).", "rev-vdW-DF2 single point on a slab, with a search for lower electronic states, 3 runs (64 to 65 atoms): 147 to 186 s each on 16 vCPUs (AMD EPYC, Intel Xeon).", "r²SCAN+rVV10 single point on a slab, with a search for lower electronic states, 2 runs (64 to 65 atoms): 273 to 595 s each on 16 vCPUs (AMD EPYC, Intel Xeon).", "optB88-vdW single point on a slab, with a search for lower electronic states, 2 runs (64 to 65 atoms): 120 to 172 s each on 16 vCPUs (AMD EPYC).", "RPBE single point on a slab, with a search for lower electronic states, 2 runs (64 to 65 atoms): 286 to 365 s each on 16 vCPUs (Intel Xeon).", "rev-vdW-DF2 force constants of an adsorbate by finite differences in the DFT code (65 atoms): 357 s on 16 vCPUs (Intel Xeon)."]}